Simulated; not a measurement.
{"formula": "Zn2PN3", "space_group": "Cmc2_1", "property": "relaxed structure and ground state", "method": {"name": "r²SCAN", "program": "dft", "in_general": "The crystal is relaxed with density functional theory in a plane-wave PAW code, using r²SCAN, a meta-GGA functional, with spin. DFT starts from a learned potential's guess (PET-MAD or PET-OMat) where that lies near the starting structure, and from the starting structure too where the guess goes far. A few collinear magnetic orders are tried wherever a moment survives, and the relaxation keeps the starting symmetry unless such an order lowers it. All this is at 0 K, for perfectly ordered crystals, without zero-point energy, spin–orbit coupling, a Hubbard U or long-range dispersion forces."}, "values": {"volume_Å3_per_atom": 10.44, "density_g_per_cm3": 5.4, "formation_energy_eV_per_atom": -0.546, "cohesive_energy_eV_per_atom": 4.0, "band_gap_eV": 3.12, "least_direct_gap_eV": 3.85, "magnetic_order": "none"}, "structure": {"cell": {"a": 9.329, "b": 5.448, "c": 4.931}, "sites": [["Zn", "8b", 0.165, 0.1593, 0], ["P", "4a", 0, 0.3401, 0.4871], ["N", "4a", 0, 0.3811, 0.8335], ["N", "8b", 0.1445, 0.1958, 0.4043]], "relaxed_in": "r²SCAN", "starting_structure": "a calculated one from the Materials Project", "before_relaxation": {"space_group": "Cmc2_1", "cell": {"a": 9.332, "b": 5.45, "c": 4.93}, "sites": [["Zn", "8b", 0.1648, 0.1592, 0], ["P", "4a", 0, 0.3404, 0.4871], ["N", "4a", 0, 0.3821, 0.8326], ["N", "8b", 0.1441, 0.1962, 0.4048]]}}, "notes_on_the_results": {"notes": ["Relaxed Zn₂PN₃: space group Cmc2_1, 12 atoms in the primitive cell, 10.44 Å³ per atom, 5.40 g/cm³", "Neighbours: Zn has 4 N (2 at 2.00, 1 at 2.01 and 1 at 2.12 Å) [ZnN₄ tetrahedron, angles 105 to 114°]. P has 4 N (2 at 1.61, 1 at 1.70 and 1 at 1.72 Å). N1 has 2 P at 1.70 and 1.72 Å (124° apart) and 2 Zn at 2.12 Å. N2 has 1 P at 1.61 Å and 3 Zn (2 at 2.00 and 1 at 2.01 Å). The shortest Zn–Zn distance is 3.02 Å.", "Formation energy: −0.546 eV per atom, from hcp Zn (space group P6_3/mmc), black P (space group Cmce; measured enthalpies usually start from red P or else from white P, which lies higher) and N₂ molecules.", "Magnetism: no moments survive from a start with parallel spins.", "Band gap (r²SCAN): 3.12 eV, indirect, from a point near k = (1, 0.32, 0) to Γ. The least direct gap is 3.85 eV, at Γ. Here k is in the reciprocal axes of the conventional cell."]}, "run_times": {"this_calculation": ["r²SCAN single point, 2 runs (12 atoms): 10 s (72 k-points, spin-polarised) and 14 s (300 k-points) on 4 vCPUs (AMD EPYC).", "r²SCAN relaxation (12 atoms, 72 k-points, 6 steps): 11 s on 4 vCPUs (AMD EPYC).", "r²SCAN single point with band energies, 3 runs (12 atoms, 72 k-points): from 7 s (bands at 23 k-points) to 13 s (bands at 101 k-points) on 4 vCPUs (AMD EPYC), summing to 27 s.", "Together these used 4.1 vCPU-minutes."]}}